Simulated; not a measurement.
{"formula": "NpOSe", "space_group": "P4/nmm", "property": "band gap", "method": {"name": "HSE06, without phonons or spin–orbit coupling", "program": "dft"}, "notes": ["HSE06 exaggerates a metal's splitting of the spins, and can make a half-metal of one that really has no such gap, or no moments.", "The calculation keeps the crystal's symmetry, so it could miss a gap that needs orbitals or charges to order, or atoms to pair.", "The remaining notes are on the crystal's structure and ground state.", "A partly filled 5f shell has several states in r²SCAN, and a calculation can end in one that is up to 0.1 eV per atom above the lowest, with another gap and another ranking of the magnetic orders.", "The ground state's moments on neptunium are the spins alone, without the orbital moments that spin–orbit coupling brings. The real moments on neptunium, and their order, may be quite different, or they may vanish.", "r²SCAN puts the filled 5f levels of neptunium too high and the empty ones too low, which can close a gap, and then makes its magnetic order unreliable.", "Without a U, r²SCAN can turn an insulating oxide or halide with moments into a metal.", "r²SCAN can give a metal moments that are too large, or that the real one lacks, and can choose the wrong order."], "caution": "Some of these results are doubtful; see the notes after them.", "structure": {"origin_choice": 2, "cell": {"a": 3.887, "c": 7.033}, "sites": [["Np", "2c", 0.25, 0.25, 0.1836], ["O", "2a", 0.75, 0.25, 0], ["Se", "2c", 0.25, 0.25, 0.6341]], "relaxed_in": "r²SCAN", "starting_structure": "a measured one from the Crystallography Open Database"}, "values": {"band_gap_eV": 0.0, "gap_of_one_spin_eV": 1.44}, "ground_state": {"method": "r²SCAN", "program": "dft", "energy_above_hull_meV_per_atom": 0, "band_gap_eV": 0.0, "band_gap_with_spin_orbit_eV": 0.0, "magnetic_order": "ferromagnetic", "kind_of_order_is_decided_in_this_method": false}, "notes_on_the_results": {"notes": ["The bands touch, cross or nearly do, so any gap is under 0.05 eV.", "The band edges aren't followed once the gap has closed, so how far the bands overlap or have crossed is unknown.", "It is a half-metal in HSE06: the minority spin has a gap of 1.44 eV, with the Fermi level about 0.5 eV above the gap's lower edge.", "HSE06's state is the lower of two that were found with the d or f orbitals filled differently, by 2 meV per atom.", "In r²SCAN it isn't a half-metal.", "The remaining notes are on the crystal's structure and ground state.", "The magnetic order is undecided, since the lowest states are too close to rank with confidence.", "A distortion to a lower symmetry strains the crystal by up to 0.3% and shifts atoms by up to 0.02 Å, which is averaged out in the structure that is given."], "on_the_method": {"known_error": "In our tests HSE06 and r²SCAN disagreed on which magnets are half-metals, as on Co₂MnSi and Co₂FeSi, and we have no test of one spin's gap against measurement."}}, "run_times": {"this_property": ["HSE06 single point with band energies, 2 runs (6 atoms, 128 k-points, bands at 7 k-points, spin-polarised): 2.9 to 5.1 min each on 16 vCPUs (AMD EPYC).", "PBEsol+U single point, 4 runs (6 atoms, 24 k-points, spin-polarised): 6 to 18 s each on 4 vCPUs (AMD EPYC), summing to 38 s.", "PBEsol+U search for the lowest filling of the orbitals (6 atoms, 24 k-points, spin-polarised, light settings): 16 s on 4 vCPUs (AMD EPYC).", "Together these used 2.2 vCPU-hours."]}}